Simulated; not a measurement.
{"formula": "In2Se2S", "space_group": "I4_1md", "property": "self-trapping of a carrier as a small polaron", "of": {"carrier": "electron"}, "method": {"name": "r²SCAN+rVV10 supercell at one k-point, searched from several distortions in PBEsol, with the carrier's self-interaction avoided by taking its energy from an orbital of the distorted, neutral cell and its forces from a run with a twentieth of it, and corrected for the cell's size", "program": "VASP 6.6.1, with our DFT code for the permittivities, and pydefect 0.10.1 for the correction", "known_error": "In 34 cases in oxides and halides, of which only three were free holes, it agreed with measurement on whether a carrier traps itself."}, "notes": ["The supercell has 50 atoms, and its images lie 12.0 Å apart. In that cell, at one mean-value k-point, away from Γ, VASP relaxed two starting distortions with PBEsol, and then with r²SCAN+rVV10 the lowest that stayed localised. In r²SCAN+rVV10, at that k-point, the undistorted cell's lowest empty orbital is 45% on Se, 33% on In and 22% on S, counting only what lies within spheres about the atoms, which would miss much of it if it is s-like. The electron's level is the energy of the lowest empty orbital of the distorted, neutral cell.", "A starting distortion around a single atom was calculated for In, and for no other element.", "The remaining notes are on the crystal's structure and ground state.", "The gap in r²SCAN+rVV10 is typically 20 to 30% too narrow, by our tests."], "structure": {"cell": {"a": 7.421, "c": 11.952}, "sites": [["In", "8b", 0, 0.2388, 0], ["Se", "8b", 0, 0.24, 0.2171], ["S", "4a", 0, 0, 0.6297]], "relaxed_in": "r²SCAN+rVV10", "starting_structure": "a calculated one from the Alexandria database"}, "values": {"trapping_energy_eV": 0.0}, "ground_state": {"method": "r²SCAN+rVV10", "program": "our DFT code", "energy_above_hull_meV_per_atom": 86, "magnetic_order": "none"}, "notes_on_the_results": {"notes": ["A localised electron is only metastable, and costs 0.35 eV more than a free one at the conduction-band bottom. So the trapping energy is given as 0. Its level lies 0.59 eV below that edge, and the distortion costs 0.94 eV.", "36% of its orbital is on one In, with 21% on one S and 33% in all on three Se nearby. The In's bond to S, of 2.41 Å, lengthens by 0.25 Å, and its 3 bonds to Se, of 2.60 to 2.65 Å, lengthen by between 0.19 and 0.25 Å. At one S, the angle between its two bonds closes from 107° to 95°.", "These energies already include pydefect's correction for the cell's small size, mostly for the ions' polarisation beyond it. It lowers the electron's energy by 0.14 eV and deepens its level by 0.26 eV, but those parts depend on the supercell, and only the totals belong to the crystal. The correction uses a high-frequency permittivity of 4.8 to 5.0 by axis, and a static permittivity of 7.1 to 8.3 by axis."]}, "run_times": {"this_property": ["Our DFT code, r²SCAN single point, 2 runs (10 atoms): 5 s (3×3×3 k-mesh) and 13 s (5×5×5 k-mesh) on 4 vCPUs (Intel Xeon).", "Our DFT code, r²SCAN single point with band energies, 3 runs (10 atoms, 3×3×3 k-mesh): from 9 s (bands at 8 k-points) to 32 s (bands at 42 k-points) on 4 vCPUs (Intel Xeon), summing to 53 s.", "Our DFT code, r²SCAN DFPT Γ-point phonons, permittivity and Born charges with their ground state (10 atoms, 75 k-points, further k-points of its own for the field's response): 85 s on 4 vCPUs (AMD EPYC 9R45).", "pydefect, finite-size charge corrections, 3 runs: 3 to 5 s each on 4 vCPUs (AMD EPYC), summing to 13 s."]}}